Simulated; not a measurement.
{"material": "amorphous Y₀.₉Si₀.₁O₁.₅₅ on GaSb", "family": "amorphous insulators on silicon, germanium and other cubic channels", "design": {"channel": "GaSb", "host": "Y", "guest": "Si", "share": 0.1, "nitrogen": 0}, "what": "band alignment of amorphous Y₀.₉Si₀.₁O₁.₅₅ and GaSb(001), as the mean of 10 stacks", "method": "A stack is periodic, with two abrupt interfaces on GaSb(001), and has no native oxide, interlayer, hydrogen or fixed charge. Both of the channel's faces end in Ga. The insulator has just enough extra anions to take the electrons of the faces' cut bonds. The insulator was melted and quenched between the faces by the learned potential PET-MAD, with every mass set to 25 u, under restraints that keep the channel whole, its back bonds free of anions, the anions apart and the film unpolarised. Then r²SCAN relaxed it for up to about eight steps at one k-point, with the channel's inner planes held, and lined up the two sides by the potentials at their atoms. The insulator's edges are medians over 6 cells of the glass alone, which PET-MAD quenched and r²SCAN relaxed. They are from PBE0 with 1/ε∞ of exact exchange, in one snapshot of PET-MAD's zero-point and 300 K vibrations. The channel's edges are HSE06's at r²SCAN's lattice, with the valence edge raised as spin–orbit coupling raises r²SCAN's. The code is our DFT code, but for the channel's lattice and spin–orbit shift and the glass's ε∞, which are VASP's. The optical permittivity is from r²SCAN in VASP.", "check_against_measurements": {"summary": "This method failed its check, against internal photoemission from one group on 12 channels and photoemission from seven groups on silicon. Between channels, a change in the insulator's conduction edge over the channel's valence edge was 0.68 eV off (root mean square), where 0.5 was allowed and predicting no change gives 0.70. A change of insulator was 0.69 eV off for electrons, against 0.64, and 0.87 for holes, against 0.92. Without silica, both were about twice as far off as predicting no change. Against internal photoemission, the conduction edges of insulators other than silica lay 0.5 eV too low on silicon, on average, and 0.5 eV too high on germanium. Barriers for holes were 0.7 eV too high on average, and Al₂O₃'s and HfO₂'s on silicon 0.9 to 2.3 eV too high. Nine of the alloy channels weren't compared, SiGe among them. The channel's gap, which the barrier for electrons subtracts, is unchecked, as are the density, the permittivity and the bonds.", "properties": {}}, "caveats": ["The potential feels no long-range field, and it sets where the ions near the interface end up, and so the interface's dipole. Melting eight pairs again in r²SCAN moved their mean barriers by up to 0.7 eV, and the standard errors leave that out.", "A stack has a gap if r²SCAN gives it over 0.3 eV at its one k-point. The others are averaged in, and the mean is unsound if they are the majority.", "By our own rule, a cell is partly crystallised if its cations' strongest Bragg peak is over half a perfect crystal's. Glassy ones have 0.15 to 0.4 of it, and some lie between.", "The hybrid's gaps of these glasses can miss those of real films by about 2 eV either way. Silica's is 9.9 eV against a measured 8.9 (Afanas'ev and Stesmans, 2000)."], "percent_of_stacks_with_a_gap": 100.0, "channel_gap_ev": 0.516, "values": {"electron_barrier_ev": 2.394, "hole_barrier_ev": 3.114, "insulator_gap_ev": 6.024, "density_g_cm3": 4.807, "optical_permittivity": 3.648}, "standard_errors_of_sampling": {"electron_barrier_ev": 0.105, "hole_barrier_ev": 0.064, "insulator_gap_ev": 0.098, "density_g_cm3": 0.027, "optical_permittivity": 0.018}, "standard_deviation_between_stacks_ev": 0.172, "with_the_glass_edges_from": {"r2scan": {"electron_barrier_ev": 1.746, "hole_barrier_ev": 1.956}, "hse06": {"electron_barrier_ev": 2.029, "hole_barrier_ev": 2.683}, "dielectric_dependent_pbe0_at_rest": {"electron_barrier_ev": 2.445, "hole_barrier_ev": 3.229}}, "partly_crystallised_but_counted_with_the_rest": {"stacks": "0 of 10", "cells_of_the_glass": "0 of 6"}, "definitions": "The barrier for holes is the channel's valence edge less the insulator's, and that for electrons is the insulator's conduction edge less the channel's. By our own rule, the glass's valence edge passes over one filled level for every 20 anions, which in oxides usually puts it 0.2 to 0.7 eV under the highest, and with nitrogen can put it further. Its conduction edge passes over up to as many empty levels that are spread over fewer than ten atoms.", "run_times": ["r²SCAN and HSE06 on the channel's crystal in our DFT code (8 atoms): 64 s on 16 vCPUs (AMD EPYC).", "melt, quench and vibrations of the glass with PET-MAD, 6 runs (102 atoms): 940 to 2,115 s each on 4 vCPUs (AMD EPYC, Intel Xeon).", "r²SCAN relaxation of the glass in our DFT code, 6 runs (102 atoms): 167 to 469 s each on 16 vCPUs (AMD EPYC, Intel Xeon).", "levels of the glass in our DFT code, once with HSE06 and twice with dielectric-dependent PBE0, 6 runs (102 atoms): 212 to 444 s each on 16 vCPUs (AMD EPYC, Intel Xeon).", "melt and quench of the insulator on the channel with PET-MAD, 10 runs (253 atoms): 1,223 to 1,869 s each on 16 vCPUs (AMD EPYC).", "r²SCAN relaxation of the stack in our DFT code, 10 runs (253 atoms): 307 to 991 s each on 16 vCPUs (AMD EPYC, Intel Xeon)."]}